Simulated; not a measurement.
{"formula": "C4H6AgN3", "space_group": "Pna2_1", "property": "Bader charges", "method": {"name": "r²SCAN+rVV10, with Bader's analysis of the density", "program": "our DFT code", "known_error": "In our tests on over 100 crystals, our DFT code's and VASP's mean charges of an element differed by 0.01 e in the median, and by about 0.3 e at most, in perchlorates, where our DFT code's match a calculation with all the electrons."}, "notes": ["Sites are numbered by element in the order of the structure's list, and are given only where an element's atoms differ by 0.05 e or more.", "A Bader charge is not an oxidation state: in a salt it's usually smaller, and in an alloy it also counts how the atoms share the space.", "Our own script averages the atoms' charges, and gives any maximum of the density on a bond between two like atoms of a non-metal or metalloid to those atoms.", "The remaining notes are on the crystal's structure and ground state.", "Another structure of this formula may hold other molecules, as an isomer does, and then isn't a form of the same compound.", "The gap in r²SCAN+rVV10 is typically 20 to 30% too narrow, by our tests."], "caution": "The crystal's structure or ground state is in some doubt; see the notes after the results.", "values": {"mean_charges_e": {"Ag": 0.57, "C": 0.53, "N": -0.97, "H": 0.04}, "charges_of_unlike_sites_e": {"C1": 1.06, "C2": -0.01, "C3": 0.04, "C4": 1.05, "N1": -0.8, "N2": -1.3, "N3": -0.82, "H1": 0.02, "H2": 0.03, "H3": 0.03, "H4": 0.0, "H5": 0.11, "H6": 0.03}, "mean_basin_volumes_Å3": {"Ag": 21.8, "C": 8.5, "N": 12.9, "H": 6.3}}, "structure": {"cell": {"a": 6.796, "b": 8.207, "c": 9.495}, "sites": [["Ag", "4a", 0.1998, 0.22, 0], ["C", "4a", 0.0011, 0.0743, 0.2705], ["C", "4a", -0.0042, 0.3403, 0.573], ["C", "4a", 0.0048, 0.452, 0.7019], ["C", "4a", 0.2083, 0.4811, 0.7524], ["N", "4a", 0.0164, 0.9618, 0.369], ["N", "4a", 0.1684, 0.0916, 0.195], ["N", "4a", 0.2039, 0.9018, 0.3572], ["H", "4a", 0.0595, 0.4293, 0.175], ["H", "4a", 0.0831, 0.5996, 0.2875], ["H", "4a", 0.0355, 0.2155, 0.6007], ["H", "4a", 0.0971, 0.3824, 0.4911], ["H", "4a", 0.1298, 0.8539, 0.7529], ["H", "4a", 0.1521, 0.6605, 0.0288]], "relaxed_in": "r²SCAN+rVV10", "starting_structure": "a measured one from the Crystallography Open Database"}, "ground_state": {"method": "r²SCAN+rVV10", "program": "our DFT code", "energy_above_hull_meV_per_atom": 195, "magnetic_order": "none"}, "notes_on_the_results": {"notes": ["The remaining notes are on the crystal's structure and ground state.", "Its volume ends 5% smaller than in the measured structure from which it began.", "Another structure of this formula, a measured one (COD 7200314) in space group I-42d, lies 16 meV per atom below the crystal."]}, "run_times": {"this_property": ["Our DFT code, r²SCAN+rVV10 single point with Bader charges (56 atoms, 72 k-points): 39 s on 16 vCPUs (AMD EPYC)."]}}